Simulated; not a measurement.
{"series": "Capture at the (-1/-2) level of defects on a site of Ga in wurtzite GaN", "what_changes": "the atom that is put in", "about": "These values are gathered from the members' own records, and the series may have further members that aren't given here. A pair of members is compared in the methods that have both. The methods disagree on it if two put it in opposite orders, each by more than any stated margin, and it's otherwise too close to tell if one is within that margin. Signs are counted likewise. A percentage is null where the mean size is within the margin. Agreement between methods doesn't show that they're right.", "quantities": [{"quantity": "the level above the valence band, in eV", "methods_and_checks": ["DFT, in supercells of 120 to 224 sites, with the screened hybrid HSE06, r²SCAN with 1/ε∞ of exact exchange (DD-r²SCAN), the middle-range hybrid HISS and plain r²SCAN. Each has its own band edges and its own curves, along the line between the two charges' minima. A small v is a vacancy. HSE06's levels passed their lab check, missing 55 measured ones, mostly in Si, Ge and GaN, by 0.13 eV on average (10% of the gap), while HISS's and r²SCAN's failed it. HSE06's differences within a host missed by 0.14 eV, nearly their own mean size, its only three in oxides were about 0.4 eV too shallow, and no gate oxide or silicon nitride was checked."], "members": [{"member": "v_Ga", "note": "Its own record has further notes.", "HSE06": 1.83, "DD-r²SCAN": 2.12, "HISS": 2.26, "r²SCAN": 1.36}, {"member": "Li_Ga", "note": "Its own record has further notes.", "HSE06": 1.17, "DD-r²SCAN": 1.45, "HISS": 1.59}, {"member": "N_Ga", "note": "Its own record has further notes.", "HSE06": 2.67, "DD-r²SCAN": 2.77, "HISS": 2.88, "r²SCAN": 2.19}, {"member": "Na_Ga", "HISS": 1.66, "r²SCAN": 0.84}, {"member": "K_Ga", "HSE06": 1.58, "DD-r²SCAN": 1.89, "HISS": 2.01, "r²SCAN": 1.13}, {"member": "Cu_Ga", "HSE06": 2.9, "DD-r²SCAN": 3.24, "HISS": 3.26, "r²SCAN": 2.29}, {"member": "Pd_Ga", "note": "It's outside the gap in r²SCAN.", "HSE06": 2.98, "DD-r²SCAN": 3.26, "HISS": 3.3}, {"member": "Ag_Ga", "note": "Its own record has further notes.", "HSE06": 1.86, "DD-r²SCAN": 2.09, "HISS": 2.12}, {"member": "Pt_Ga", "note": "Its own record has further notes. It's outside the gap in r²SCAN.", "HSE06": 3.06, "DD-r²SCAN": 3.32, "HISS": 3.5, "r²SCAN": 2.54}, {"member": "Au_Ga", "HSE06": 2.21, "DD-r²SCAN": 2.45}]}, {"quantity": "the mean of the two charges' relaxation energies, in eV", "methods_and_checks": ["DFT, in supercells of 120 to 224 sites, with the screened hybrid HSE06, r²SCAN with 1/ε∞ of exact exchange (DD-r²SCAN), the middle-range hybrid HISS and plain r²SCAN. Each has its own band edges and its own curves, along the line between the two charges' minima. A small v is a vacancy. These missed their lab check: 20 in HSE06, mostly in GaN, were too large by 0.17 eV on average (53% of their mean), as an offset and not a factor, though changes within a host were good to 28%."], "members": [{"member": "v_Ga", "note": "Its own record has further notes.", "HSE06": 0.55, "DD-r²SCAN": 0.61, "r²SCAN": 0.33}, {"member": "Li_Ga", "note": "Its own record has further notes. r²SCAN's rests on an extended curve.", "HSE06": 0.68, "r²SCAN": 0.42}, {"member": "N_Ga", "note": "Its own record has further notes.", "DD-r²SCAN": 0.88, "HISS": 1.07, "r²SCAN": 0.66}, {"member": "Na_Ga", "DD-r²SCAN": 0.61, "r²SCAN": 0.32}, {"member": "K_Ga", "HSE06": 0.66, "DD-r²SCAN": 0.7}, {"member": "Cu_Ga", "HSE06": 0.49}, {"member": "Pd_Ga", "HSE06": 0.54, "DD-r²SCAN": 0.55, "HISS": 0.6}, {"member": "Ag_Ga", "note": "Its own record has further notes.", "DD-r²SCAN": 0.46}, {"member": "Pt_Ga", "note": "Its own record has further notes.", "DD-r²SCAN": 0.8, "HISS": 0.83}, {"member": "Au_Ga"}]}, {"quantity": "the classical barrier to capturing an electron, in eV, where the level is in the gap and the curves give one under 2.5", "methods_and_checks": ["DFT, in supercells of 120 to 224 sites, with the screened hybrid HSE06, r²SCAN with 1/ε∞ of exact exchange (DD-r²SCAN), the middle-range hybrid HISS and plain r²SCAN. Each has its own band edges and its own curves, along the line between the two charges' minima. A small v is a vacancy. These missed their lab check: half of 16 in HSE06 were 0.12 to 2.3 eV where the measured activation energy is under 0.09, so a high one doesn't show that the real capture is slow."], "members": [{"member": "v_Ga", "note": "Its own record has further notes. HSE06's is 0.3 to 0.5, by where the extension begins. DD-r²SCAN's and HISS's rest on an extended curve. In HSE06 the range of the electron's barrier includes an extension from a point at which two orbitals seem to mix, which tends to be too high. In r²SCAN the carrier moves to other atoms on the way to the conduction band, and the curves follow it."}, {"member": "Li_Ga", "note": "Its own record has further notes."}, {"member": "N_Ga", "note": "Its own record has further notes.", "HSE06": 0.04, "DD-r²SCAN": 0.0, "HISS": 0.0, "r²SCAN": 0.09}, {"member": "Na_Ga"}, {"member": "K_Ga"}, {"member": "Cu_Ga", "HSE06": 0.01, "DD-r²SCAN": 0.0, "HISS": 0.04, "r²SCAN": 0.07}, {"member": "Pd_Ga", "HSE06": 0.04, "DD-r²SCAN": 0.01, "HISS": 0.01}, {"member": "Ag_Ga", "note": "Its own record has further notes."}, {"member": "Pt_Ga", "note": "Its own record has further notes.", "DD-r²SCAN": 0.07, "HISS": 0.02}, {"member": "Au_Ga"}]}, {"quantity": "the classical barrier to capturing a hole, in eV, where the level is in the gap and the curves give one under 2.5", "methods_and_checks": ["DFT, in supercells of 120 to 224 sites, with the screened hybrid HSE06, r²SCAN with 1/ε∞ of exact exchange (DD-r²SCAN), the middle-range hybrid HISS and plain r²SCAN. Each has its own band edges and its own curves, along the line between the two charges' minima. A small v is a vacancy. These missed their lab check: half of 16 in HSE06 were 0.12 to 2.3 eV where the measured activation energy is under 0.09, so a high one doesn't show that the real capture is slow."], "members": [{"member": "v_Ga", "note": "Its own record has further notes. HSE06's, DD-r²SCAN's, HISS's and r²SCAN's rest on an extended curve."}, {"member": "Li_Ga", "note": "Its own record has further notes. HSE06's and HISS's rest on an extended curve."}, {"member": "N_Ga", "note": "Its own record has further notes. HSE06's, DD-r²SCAN's, HISS's and r²SCAN's rest on an extended curve."}, {"member": "Na_Ga", "note": "HSE06's, DD-r²SCAN's, HISS's and r²SCAN's rest on an extended curve."}, {"member": "K_Ga", "note": "HSE06's, DD-r²SCAN's, HISS's and r²SCAN's rest on an extended curve."}, {"member": "Cu_Ga", "note": "HSE06's and r²SCAN's rest on an extended curve."}, {"member": "Pd_Ga", "note": "HSE06's rests on an extended curve."}, {"member": "Ag_Ga", "note": "Its own record has further notes. HSE06's, DD-r²SCAN's, HISS's and r²SCAN's rest on an extended curve."}, {"member": "Pt_Ga", "note": "Its own record has further notes. HSE06's and HISS's rest on an extended curve."}, {"member": "Au_Ga", "note": "HSE06's and DD-r²SCAN's rest on an extended curve."}]}]}